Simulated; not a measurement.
{"formula": "Li2In2GeSe6", "space_group": "Cc", "property": "the band gap in the modified Becke–Johnson potential, a semilocal stand-in for a hybrid", "method": {"name": "the mBJ potential, starting from the crystal as relaxed in r²SCAN+rVV10", "program": "VASP 6.6.1", "run_in": "mBJ", "in_general": "Tran and Blaha's potential (2009) is made for gaps. It is self-consistent on the ground state's structure and magnetic order, without spin–orbit coupling. In our tests against measured gaps, it erred by 0.2 eV without bias for 29 common s–p semiconductors, where r²SCAN was 0.55 too low. mBJ averaged 0.7 too low for wide-gap insulators, 0.4 for empty d shells and 1.3 for copper(I). Open d shells can be far off. VASP gives the potential and its levels, and our own scripts find the band edges.", "caveats": ["The authors of mBJ fitted its two parameters to the measured band gaps of 23 solids, and this crystal may have been among them."]}, "structure": {"cell": {"a": 12.762, "b": 7.449, "c": 12.694, "beta": 110.04}, "sites": [["Li", "4a", 0, 0.1005, 0], ["Li", "4a", 0.211, 0.2947, 0.6676], ["In", "4a", 0.0234, 0.4068, 0.3142], ["In", "4a", 0.3458, 0.0702, 0.0102], ["Ge", "4a", 0.275, 0.2336, 0.2517], ["Se", "4a", 0.0182, 0.2549, 0.4971], ["Se", "4a", 0.1965, 0.2623, 0.0577], ["Se", "4a", 0.2031, 0.9775, 0.3061], ["Se", "4a", 0.2299, 0.4859, 0.3371], ["Se", "4a", 0.3972, 0.2301, 0.6235], ["Se", "4a", 0.4684, 0.2491, 0.3031]], "relaxed_in": "r²SCAN+rVV10", "starting_structure": "a measured one from the Crystallography Open Database"}, "values": {"band_gap_in_mBJ_in_eV": 2.04, "excess_of_the_least_direct_gap_over_the_band_gap_in_mBJ_in_eV": 0}, "notes_on_the_results": {"notes": ["Band gap in mBJ, by VASP, on the structure that r²SCAN+rVV10 gave: 2.04 eV, direct, at Γ.", "The potential's strength c, which follows from the cell's mean of |∇ρ|/ρ, is 1.25. Becke and Johnson's own potential has c = 1.", "Band gap in r²SCAN+rVV10 itself, by our DFT code in the ground state: 1.63 eV, direct, at Γ."]}, "run_times": {"this_calculation": ["VASP, mBJ ground state and band-edge search (22 atoms, 18 k-points): 12 min on 16 vCPUs (Intel Xeon)."]}}